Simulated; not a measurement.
{"formula": "Al7BN8", "space_group": "Cm", "property": "vacancy", "of": {"defect": "Al vacancy", "site": ["Al", "4b", 0.3422, 0.2446, 0.1726], "charge": 0}, "method": {"name": "r²SCAN supercell, relaxed in a fixed cell", "program": "dft", "known_error": "In 25 pure metals the vacancy's energy was 0.3 eV from the measured one on average and up to 1.1 eV off, and five vacancies other than O's in compounds with a gap were 0.2 to 1.1 eV too low; no alloy or metallic compound was checked, and of magnetic compounds only two oxides, whose O vacancies were 0.3 and 0.9 eV too high."}, "notes": ["Those differ slightly, which adds to the error of any difference between the runs, and can by itself fail a check.", "It is in a supercell of 96 atoms that repeats every 10.6 Å.", "In the compound the chemical potential of Al is at most its element's, and wherever it is lower, the vacancy costs less by as much.", "Only the neutral defect was calculated, though in a crystal with a gap a charged one may cost less.", "An element's sites are numbered in the order in which the structure lists them.", "The remaining notes are on the crystal's structure and ground state.", "The gap in r²SCAN is typically 20 to 30% too narrow, by our tests."], "structure": {"cell": {"a": 9.765, "b": 6.091, "c": 7.182, "beta": 132.7}, "sites": [["Al", "2a", 0, 0, 0], ["Al", "2a", 0.0951, 0, 0.6771], ["Al", "2a", 0.5158, 0, 0.004], ["Al", "4b", 0.2637, 0.2519, 0.5113], ["Al", "4b", 0.3422, 0.2446, 0.1726], ["B", "2a", 0.5887, 0, 0.6741], ["N", "2a", 0.3235, 0, 0.0039], ["N", "2a", 0.4203, 0, 0.6709], ["N", "2a", 0.7938, 0, 0.9766], ["N", "2a", 0.9055, 0, 0.6749], ["N", "4b", 0.0727, 0.2707, 0.5221], ["N", "4b", 0.1504, 0.2458, 0.1743]], "relaxed_in": "r²SCAN", "starting_structure": "an ordered model of a disordered alloy, made by putting other elements into a structure from the Materials Project or the Crystallography Open Database and relaxing it with the learned potential PET-OMat"}, "values": {"formation_energy_with_its_atom_put_in_its_element_eV": 8.2, "the_same_with_no_atom_moved_eV": 9.62, "element_as": "fcc Al (space group Fm-3m)", "change_of_net_moment_muB": 1.0}, "ground_state": {"method": "r²SCAN", "program": "dft", "energy_above_hull_meV_per_atom": 136, "magnetic_order": "none"}, "notes_on_the_results": {"notes": ["Of the sites that DFT relaxed, the cheapest is Al5.", "Relaxing moves the nearest atoms: 4 N by between 0.30 Å inwards and 0.38 Å outwards. That counts only the distance from the site, and the whole move is up to 1.11 Å. The distances that shorten by 0.4 Å or more, to under 3.6 Å, are 1 N–N from 3.32 to 1.39 Å, 1 Al–N from 3.00 to 2.42 Å, 4 Al–N from 3.73 to 2.72 Å, 2 Al–N from 3.75 to 2.94 Å, 2 N–N from 3.31 to 2.76 Å, 4 B–N from 3.55 to 3.13 Å and 1 more, which may include new bonds.", "The crystal's gap in r²SCAN is 4.34 eV, and the vacancy leaves 4.0 electrons in it, about 0.6 eV above the valence band, and 3.0 electrons in it, about 1.2 eV above the valence band, and 1.0 empty states in it, about 3.0 eV above the valence band.", "A learned potential (PET-OMat) gave DFT its first guesses. It also pushed the atoms around this vacancy to look for other minima, and found four low ones. One of those led DFT to the form that counts. Such a search can miss a still lower one. 12 further starting structures for DFT, on three of the sites, had a new bond between two of the vacancy's anions. Those gave no clearly lower form. Also relaxed: Al2 from a pushed guess, 0.17 eV higher (its largest move is N's 1.09 Å, its shortest new contact is N–N at 1.39 Å and its highest filled level lies about 1.6 eV above the valence band); Al5 from another pushed guess, 0.38 eV higher (its largest move is N's 0.53 Å and its highest filled level lies about 0.4 eV above the valence band); Al5 from its first guess, 0.46 eV higher (its largest move is N's 0.30 Å and its highest filled level lies about 0.3 eV above the valence band); Al2 from its first guess, 0.55 eV higher; Al5 from a starting structure with bonded anions, 0.58 eV higher; Al5 from another pushed guess, 0.71 eV higher; Al4 from its first guess, 0.86 eV higher; Al5 from another pushed guess, 0.93 eV higher; Al4 from a pushed guess, 0.94 eV higher; Al2 from another pushed guess, 1.08 eV higher; Al3, 1.10 eV higher; Al4 from another pushed guess, 1.16 eV higher; and 2 more."]}, "run_times": {"this_property": ["The learned potential PET-OMat, relaxations of a supercell with a vacancy (95 atoms, 5 defect positions): 3.0 min on 16 vCPUs (AMD EPYC).", "r²SCAN relaxation in a fixed cell, 55 runs (8 k-points): from 21 s (95 atoms, 6 steps) to 76 s (95 atoms, 10 steps) on 16 vCPUs (AMD EPYC), summing to 44 min.", "r²SCAN single point, 97 runs (95 atoms, spin-polarised): from 22 s (8 k-points) to 88 s (3×3×3 k-mesh) on 16 vCPUs (AMD EPYC), summing to 57 min.", "r²SCAN single point, 2 runs (16 atoms): 10 s (48 k-points) and 18 s (162 k-points) on 4 vCPUs (AMD EPYC).", "r²SCAN single point (95 atoms, 8 k-points, spin-polarised): 73 s on 16 vCPUs (AMD EPYC).", "Together these used 28 vCPU-hours.", "Its runs, timed or not, include those on the perfect crystal, but not any shared ones behind its element's energy."]}}